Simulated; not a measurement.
{"formula": "TlCuTiTe3", "space_group": "P2_1/m", "property": "band gap", "method": {"name": "HSE06, without phonons or spin–orbit coupling, but for the values that name the coupling", "program": "dft", "known_error": "In our tests on nine compounds of Cu with an early transition metal, HSE06 was usually too wide, by 0.3 eV on average, and in two such oxides of Ag it was within 0.25."}, "notes": ["HSE06's band edges were sought on its k-mesh, at points where the ground state's bands lie at or near their edges, and where its own levels pointed to a narrower gap. So a place that symmetry doesn't fix is usually taken from those bands, and is only rough.", "The change that spin–orbit coupling makes to the gap is from HSE06 made self-consistent with it.", "Coordinates of k are in the reciprocal axes of the conventional cell.", "The remaining notes are on the crystal's structure and ground state.", "The ground state's two gaps alone don't show whether spin–orbit coupling has inverted the bands."], "caution": "Some of these results are doubtful; see the notes after them.", "values": {"band_gap_eV": 0.46, "gap_type": "indirect", "valence_top_at": "near k = (0.36, 0.04, −0.44)", "conduction_bottom_at": "near k = (0.2, 0, 0)", "least_direct_gap_eV": 0.55, "least_direct_gap_at": "near k = (0.31, 0, −0.38)", "band_gap_with_spin_orbit_eV": 0.32, "least_direct_gap_with_spin_orbit_eV": 0.4}, "structure": {"cell": {"a": 8.504, "b": 3.973, "c": 10.364, "beta": 112.23}, "sites": [["Tl", "2e", 0.2195, 0.25, 0.2115], ["Cu", "2e", 0.4222, 0.25, 0.8994], ["Ti", "2e", 0.79, 0.25, 0.3255], ["Te", "2e", 0.4247, 0.25, 0.6509], ["Te", "2e", 0.7509, 0.25, 0.0563], ["Te", "2e", 0.9548, 0.25, 0.6222]], "relaxed_in": "r²SCAN+rVV10", "starting_structure": "a calculated one from the Materials Project"}, "ground_state": {"method": "r²SCAN+rVV10", "program": "dft", "energy_above_hull_meV_per_atom": 0, "band_gap_eV": 0.14, "band_gap_with_spin_orbit_eV": 0.06, "magnetic_order": "none"}, "notes_on_the_results": {"notes": ["At their nearest, the two edges' k-points lie 0.28 Å⁻¹ apart.", "In so narrow a gap the coupling may have inverted the bands, which this calculation doesn't check."]}, "run_times": {"this_property": ["HSE06 single point with band energies, 12 runs (12 atoms): from 36 s (18 k-points, bands at 11 k-points) to 98 s (48 k-points, bands at 10 k-points) on 16 vCPUs (AMD EPYC), summing to 11 min.", "HSE06 single point, 3 runs (12 atoms): from 69 s (18 k-points) to 3.8 min (48 k-points) on 16 vCPUs (AMD EPYC), summing to 6.6 min.", "HSE06+SOC single point with band energies, 3 runs (12 atoms, 30 k-points): from 5.2 min (bands at 4 k-points) to 8.0 min (bands at 9 k-points) on 16 vCPUs (AMD EPYC), summing to 20 min.", "Together these used 10 vCPU-hours."]}}